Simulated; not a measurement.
{"formula": "Zn3Al24O40", "space_group": "Cm", "property": "relaxed structure and formation energy", "method": {"name": "r²SCAN", "program": "dft", "known_error": "On oxides and halides in our tests, it missed measured formation enthalpies by 0.07 eV per atom and volumes by 1% on average. Its competing phases and elements may have used any of our builds. Put on one zero, their energies agreed within 0.13 meV per atom in nine of ten, but about one magnetic run in fifty ended in another state."}, "notes": ["A learned potential took the relaxation's first steps, and DFT finished it. No distortion of lower symmetry was looked for, except any that an order of spins or orbitals brings, so the crystal may be unstable against one.", "The hull is built from a list of measured and predicted phases of these elements, in the same method. Most of those were relaxed by a learned potential and then loosely by DFT, which in a few left the potential's cell as it was.", "The states at the Fermi level are averaged over about 0.1 eV.", "A label such as Zn1 counts that element's sites, in the structure's order.", "The formation energy is relative to hcp Zn, fcc Al and O₂ molecules.", "Our list of phases has no other structure of this formula, so none was compared.", "The relaxed crystal is itself among the listed phases, one from the Materials Project.", "r²SCAN can give a metal moments that are too large, or that the real one lacks, and can choose the wrong order."], "caution": "Some of these results are doubtful; see the notes after them.", "values": {"formation_energy_eV_per_atom": -3.053, "energy_above_hull_meV_per_atom": 78, "cohesive_energy_eV_per_atom": 6.1, "band_gap_eV": 0.0, "states_at_fermi_level_per_eV_per_atom": 0.14, "unenhanced_sommerfeld_coefficient_mJ_per_K2_per_mol_of_atoms": 0.32, "density_g_per_cm3": 3.92, "volume_Å3_per_atom": 9.39, "magnetic_order": "ferromagnetic", "kind_of_order_is_decided_in_this_method": false, "net_moment_μB_per_formula_unit": 1.99, "dimensions_of_bonding": 3, "is_polar": true, "nearest_neighbours_Å": {"Al–O": 1.74, "Zn–O": 1.87}, "neighbours": {"Zn1 and Zn2": "4 O at 1.91 to 1.98 Å [ZnO₄ tetrahedron, angles 105 to 113°]", "Zn3": "4 O (1 at 1.87 and 3 at 1.90 Å) [ZnO₄ tetrahedron, angles 103 to 115°]", "Al1, Al4, Al12 and Al13": "4 O at 1.75 to 1.90 Å [AlO₄ tetrahedron, angles 104 to 115°]", "Al2, Al3, Al7, Al8, Al11, Al14, Al15, Al16, Al17, Al18 and Al19": "6 O at 1.80 to 2.02 Å [AlO₆ octahedron, uneven bonds, angles 80 to 101°]", "Al5": "6 O (3 at 1.85, 1 at 1.92 and 2 at 1.93 Å) [AlO₆ octahedron, angles 85 to 95°]", "Al6 and Al10": "4 O at 1.75 to 1.85 Å [AlO₄ tetrahedron]", "Al9": "4 O (1 at 1.74, 2 at 1.75 and 1 at 1.78 Å) [AlO₄ tetrahedron]", "O1, O10, O16, O17, O21, O24, O25 and O27": "3 Al at 1.74 to 1.89 Å", "O2, O5, O6, O13, O14, O15, O18, O20 and O22": "4 Al at 1.80 to 2.00 Å", "O3, O12 and O28": "2 Al at 1.80 to 1.91 Å and 1 Zn at 1.90 to 1.98 Å", "O4, O7, O8, O23 and O29": "3 Al at 1.85 to 1.94 Å and 1 Zn at 1.87 to 1.92 Å", "O9 and O26": "4 Al at 1.83 to 2.02 Å", "O11": "4 Al (1 at 1.78 and 3 at 1.94 Å)", "O19": "3 Al at 1.88 Å and 1 Zn at 1.97 Å", "O30": "3 Al (1 at 1.78, 1 at 1.87 and 1 at 1.89 Å)"}, "shortest_distances_of_other_pairs_Å": {"Al–Al": 2.73, "Zn–Al": 3.21}, "lowest_mixture_of_other_formulas": [{"formula": "Al2O3", "space_group": "R-3c", "share_of_atoms": 0.672, "formation_energy_eV_per_atom": -3.308, "structure_is_from": "the Materials Project"}, {"formula": "ZnAl2O4", "space_group": "Fd-3m", "share_of_atoms": 0.313, "formation_energy_eV_per_atom": -2.897, "structure_is_from": "the Materials Project"}, {"formula": "O2", "space_group": "C2/m", "share_of_atoms": 0.015, "formation_energy_eV_per_atom": -0.028, "structure_is_from": "the Materials Project"}], "energy_above_that_mixture_meV_per_atom": 78}, "structure": {"cell": {"a": 9.741, "b": 5.664, "c": 23.031, "beta": 98.09}, "sites": [["Zn", "2a", 0.0005, 0, -0.0002], ["Zn", "2a", 0.1987, 0, 0.6039], ["Zn", "2a", 0.4011, 0, 0.1989], ["Al", "2a", 0.05, 0, 0.1443], ["Al", "2a", 0.1179, 0, 0.8685], ["Al", "2a", 0.1368, 0, 0.3785], ["Al", "2a", 0.2482, 0, 0.7448], ["Al", "2a", 0.3258, 0, 0.9746], ["Al", "2a", 0.4552, 0, 0.3487], ["Al", "2a", 0.5205, 0, 0.5755], ["Al", "2a", 0.5282, 0, 0.0763], ["Al", "2a", 0.6003, 0, 0.8017], ["Al", "2a", 0.65, 0, 0.9468], ["Al", "2a", 0.7276, 0, 0.6787], ["Al", "2a", 0.7944, 0, 0.4018], ["Al", "2a", 0.8548, 0, 0.5507], ["Al", "2a", 0.9242, 0, 0.2728], ["Al", "4b", 0.069, 0.2583, 0.4725], ["Al", "4b", 0.1771, 0.2539, 0.2721], ["Al", "4b", 0.2764, 0.2517, 0.0762], ["Al", "4b", 0.3755, 0.2579, 0.8686], ["Al", "4b", 0.4751, 0.253, 0.6787], ["O", "2a", 0.0709, 0, 0.7177], ["O", "2a", 0.0791, 0, 0.2277], ["O", "2a", 0.1539, 0, 0.5173], ["O", "2a", 0.196, 0, 0.0258], ["O", "2a", 0.2667, 0, 0.3239], ["O", "2a", 0.2758, 0, 0.8266], ["O", "2a", 0.3735, 0, 0.1168], ["O", "2a", 0.3947, 0, 0.6284], ["O", "2a", 0.4626, 0, 0.922], ["O", "2a", 0.4837, 0, 0.4255], ["O", "2a", 0.5733, 0, 0.7235], ["O", "2a", 0.5897, 0, 0.2335], ["O", "2a", 0.6671, 0, 0.5226], ["O", "2a", 0.677, 0, 0.0264], ["O", "2a", 0.7761, 0, 0.3229], ["O", "2a", 0.7761, 0, 0.8299], ["O", "2a", 0.8722, 0, 0.1163], ["O", "2a", 0.8756, 0, 0.6296], ["O", "2a", 0.9714, 0, 0.9133], ["O", "2a", 0.9808, 0, 0.4245], ["O", "4b", 0.0271, 0.2507, 0.8298], ["O", "4b", 0.033, 0.2291, 0.3227], ["O", "4b", 0.1158, 0.2837, 0.629], ["O", "4b", 0.1243, 0.2524, 0.1165], ["O", "4b", 0.2082, 0.2476, 0.4232], ["O", "4b", 0.2308, 0.2314, 0.9221], ["O", "4b", 0.323, 0.2522, 0.718], ["O", "4b", 0.3255, 0.2651, 0.2337], ["O", "4b", 0.4168, 0.2198, 0.0256], ["O", "4b", 0.4436, 0.2504, 0.5271]], "relaxed_in": "r²SCAN", "before_relaxation": {"source": "a calculated one from the Materials Project", "space_group": "Cm", "cell": {"a": 9.846, "b": 5.724, "c": 23.288, "beta": 98.16}, "sites": [["Zn", "2a", 0, 0, 0], ["Zn", "2a", 0.1989, 0, 0.6015], ["Zn", "2a", 0.4, 0, 0.1994], ["Al", "2a", 0.0495, 0, 0.1444], ["Al", "2a", 0.118, 0, 0.8685], ["Al", "2a", 0.1366, 0, 0.3781], ["Al", "2a", 0.2486, 0, 0.7444], ["Al", "2a", 0.3257, 0, 0.9748], ["Al", "2a", 0.4554, 0, 0.3486], ["Al", "2a", 0.5209, 0, 0.5752], ["Al", "2a", 0.5276, 0, 0.0765], ["Al", "2a", 0.6005, 0, 0.8021], ["Al", "2a", 0.6499, 0, 0.9469], ["Al", "2a", 0.7279, 0, 0.6783], ["Al", "2a", 0.7944, 0, 0.4013], ["Al", "2a", 0.8558, 0, 0.5504], ["Al", "2a", 0.9231, 0, 0.2726], ["Al", "4b", 0.071, 0.2558, 0.4727], ["Al", "4b", 0.1765, 0.2545, 0.272], ["Al", "4b", 0.276, 0.2514, 0.0764], ["Al", "4b", 0.3757, 0.2579, 0.8688], ["Al", "4b", 0.4758, 0.2528, 0.6784], ["O", "2a", 0.0713, 0, 0.7176], ["O", "2a", 0.0783, 0, 0.2275], ["O", "2a", 0.1536, 0, 0.5164], ["O", "2a", 0.196, 0, 0.0258], ["O", "2a", 0.2666, 0, 0.324], ["O", "2a", 0.2758, 0, 0.8264], ["O", "2a", 0.373, 0, 0.1168], ["O", "2a", 0.3955, 0, 0.6284], ["O", "2a", 0.4625, 0, 0.9222], ["O", "2a", 0.4856, 0, 0.4256], ["O", "2a", 0.574, 0, 0.7237], ["O", "2a", 0.589, 0, 0.2339], ["O", "2a", 0.6683, 0, 0.5227], ["O", "2a", 0.6765, 0, 0.0264], ["O", "2a", 0.7756, 0, 0.3229], ["O", "2a", 0.7763, 0, 0.8301], ["O", "2a", 0.8717, 0, 0.1161], ["O", "2a", 0.8761, 0, 0.6294], ["O", "2a", 0.9716, 0, 0.9132], ["O", "2a", 0.9804, 0, 0.4242], ["O", "4b", 0.0273, 0.251, 0.83], ["O", "4b", 0.0327, 0.2286, 0.3227], ["O", "4b", 0.1162, 0.2838, 0.6291], ["O", "4b", 0.1238, 0.2521, 0.1163], ["O", "4b", 0.2083, 0.2478, 0.4227], ["O", "4b", 0.2309, 0.2315, 0.9222], ["O", "4b", 0.3236, 0.2522, 0.7178], ["O", "4b", 0.3246, 0.2657, 0.2341], ["O", "4b", 0.4162, 0.2193, 0.0258], ["O", "4b", 0.4436, 0.2487, 0.527]]}}, "notes_on_the_results": {"notes": ["Through its 4 O, Zn1 shares corners with 12 Al. Through its 4 O, Zn2 shares corners with 11 Al. Through its 4 O, Zn3 shares corners with 9 Al. Through its 4 to 6 O, each Al shares edges with 0 to 6 Al, and corners with 0 to 3 Zn and 3 to 12 Al (Al–O–Al 120 to 131°).", "The magnetic order is undecided, since the lowest states are too close to rank with confidence.", "Its Fermi level lies about 0.8 eV below a gap of about 4.3 eV, with 2 holes between them for every 67 atoms. The crystal's carriers and moments are those of holes in its anions' p bands. A functional without exact exchange spreads such holes too far, and so can a hybrid on the same symmetric structure. A real crystal would probably trap them, on single anions or in bonds between two, and not be a magnetic metal."]}, "run_times": {"relaxation_and_ground_state": ["The learned potential PET-MAD, first guess at the structure, which DFT may not use (67 atoms): 19 s on 4 vCPUs (Intel Xeon).", "r²SCAN single point, 5 runs (67 atoms): from 45 s (30 k-points, light settings) to 4.7 min (36 k-points, spin-polarised, light settings) on 4 vCPUs, summing to 12 min.", "r²SCAN single point, 7 runs (spin-polarised): from 30 s (67 atoms, 30 k-points, light settings) to 5.4 min (134 atoms, 75 k-points) on 16 vCPUs, summing to 19 min.", "r²SCAN single point (134 atoms, 15 k-points, spin-polarised, light settings): 5 s on one H100 GPU.", "r²SCAN relaxation (67 atoms, 90 k-points, spin-polarised, 9 steps): 11 s on one H100 GPU.", "r²SCAN single point with band energies, 2 runs (67 atoms, 150 k-points, spin-polarised): 3.3 min (bands at 15 k-points) and 8.0 min (bands at 127 k-points) on 16 vCPUs (AMD EPYC).", "Together these used 8.9 vCPU-hours and 16 s of an H100."]}}